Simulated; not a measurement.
{"formula": "Pr2Mn3Cu9P7", "space_group": "P-6", "property": "magnetic ground state among collinear orders", "method": {"name": "r²SCAN", "program": "our DFT code", "known_error": "On metals of V to Ni other than oxides and halides in our tests, it told rightly whether a magnet has a net moment or is an antiferromagnet in 82 of 96, made strong magnets' net moments 14% too large on average, and gave moments to 13 of 22 that have no magnetic order. Its competing phases and elements may have used any of our builds. Put on one zero, their energies agreed within 0.13 meV per atom in nine of ten, but about one magnetic run in fifty ended in another state."}, "notes": ["The moments are spins alone, and a site's is that within a sphere whose radius is about 0.4 of its atom's shortest bond.", "A label such as Cu1 counts that element's sites, in the structure's order.", "The polarisation is averaged over about 0.1 eV.", "Moments that are too large can reverse the polarisation's sign, as they do in iron.", "Pr is calculated as trivalent, with its 4f electrons held in the core, so their moment and levels are left out. Its PAW file is pslibrary's, regenerated with an added f projector that was set by agreement with VASP.", "In our tests r²SCAN made most magnetic metals' net moments too large, a few by over half. A weak moment can be several times too large, and even a large one may not be real."], "caution": "Some of these results are doubtful; see the notes after them.", "values": {"magnetic_order_without_4f_moments": "ferrimagnetic", "kind_of_order_is_decided_in_this_method": false, "net_moment_without_4f_moments_μB_per_formula_unit": 4.8, "magnetisation_without_4f_moments_T": 0.18, "site_moments_without_4f_moments_μB": {"Mn": [3.94, -3.85], "Cu1": [0.03, -0.01], "Cu2": [0.03, 0.0], "Cu3": [0.05, 0.02], "P1": 0.04, "P2": 0.02, "P3": [0.04, -0.01]}, "spin_polarisation_at_fermi_level_percent_without_4f_moments": 2, "list_of_orders": [{"order": "the ground state's order (spins opposed in 2/3 of the Mn–Mn pairs at 3.22 Å, none at 3.87 Å and 2/3 at 6.39 Å)", "energy_meV_per_magnetic_atom": -139}, {"order": "spins opposed in 2/3 of the Mn–Mn pairs at 3.22 Å, none at 3.87 Å and none at 6.39 Å", "energy_meV_per_magnetic_atom": -137}, {"order": "spins opposed in none of the Mn–Mn pairs at 3.22 Å, all at 3.87 Å and 2/3 at 6.39 Å", "energy_meV_per_magnetic_atom": -119}, {"order": "spins opposed in none of the Mn–Mn pairs at 3.22 Å, all at 3.87 Å and none at 6.39 Å", "energy_meV_per_magnetic_atom": -113}, {"order": "parallel spins", "energy_meV_per_magnetic_atom": 0}]}, "structure": {"cell": {"a": 9.583, "c": 3.861}, "sites": [["Pr", "1a", 0, 0, 0], ["Pr", "1d", "1/3", "2/3", 0.5], ["Mn", "3j", 0.4486, 0.2106, 0], ["Cu", "3j", 0.0925, 0.7155, 0], ["Cu", "3k", 0.0392, 0.2828, 0.5], ["Cu", "3k", 0.5061, 0.4528, 0.5], ["P", "1f", "2/3", "1/3", 0.5], ["P", "3j", 0.0763, 0.4497, 0], ["P", "3k", 0.252, 0.2159, 0.5]], "relaxed_in": "r²SCAN", "starting_structure": "a measured one from the Crystallography Open Database"}, "ground_state": {"method": "r²SCAN", "program": "our DFT code", "energy_above_hull_meV_per_atom": 0}, "notes_on_the_results": {"notes": ["By their coarse meshes of k-points, the list's energies can be several meV off.", "The magnetic order is undecided, since the lowest states are too close to rank with confidence. One of them has opposed spins and no net moment, and the values are for another. Spins are opposed in 2/3 of the Mn–Mn pairs at 3.14 Å and in none at 3.86 Å.", "This is the lowest state found from eight collinear starts. The list's distances and energies, per Mn, are from rougher runs with fewer k-points, on the structure relaxed from parallel spins. With the two compared states relaxed and with the full k-points, this state lies 146 meV per Mn below parallel spins. The list leaves out further states, from −99 up.", "By our own fit to the orders' energies, the couplings compete. So a non-collinear order, which this search leaves out, is likely to be lower.", "In its magnetic order, a distortion shifts atoms by up to 0.03 Å, which is averaged out in the structure that is given."]}}